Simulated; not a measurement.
{"formula": "VRh4Ge2", "space_group": "R-3m", "property": "magnetic ground state among collinear orders", "method": {"name": "r²SCAN", "program": "dft", "known_error": "On metals of V to Ni other than oxides and halides in our tests, it told rightly whether a magnet has a net moment or is an antiferromagnet in 82 of 96, made strong magnets' net moments 14% too large on average, and gave moments to 13 of 22 that have no magnetic order. Its competing phases and elements may have used any of our builds. Put on one zero, their energies agreed within 0.13 meV per atom in nine of ten, but about one magnetic run in fifty ended in another state."}, "notes": ["The moments are spins alone, and a site's is that within a sphere whose radius is about 0.4 of its atom's shortest bond.", "Plain r²SCAN's moments in the antiferromagnetic metals that we tested were about right where the measured ones are large, but 1 to 2 μB too high where those are about 2 μB or less. Plain r²SCAN also gives moments, small or large, to many metals that have no magnetic order."], "caution": "Some of these results are doubtful; see the notes after them.", "structure": {"cell": {"a": 4.168, "c": 20.425}, "sites": [["V", "3a", 0, 0, 0], ["Rh", "6c", 0, 0, 0.124], ["Rh", "6c", 0, 0, 0.3739], ["Ge", "6c", 0, 0, 0.2455]], "relaxed_in": "r²SCAN", "starting_structure": "a calculated one from the Alexandria database"}, "values": {"magnetic_order": "antiferromagnetic", "kind_of_order_is_decided_in_this_method": true, "net_moment_μB_per_formula_unit": 0.0, "site_moments_μB": {"V": [1.13, -1.13]}, "list_of_orders_from_another_structure_or_filling": [{"order": "the ground state's order (spins opposed in 2/3 of the V–V pairs at 4.16 Å and half at 7.21 Å)", "energy_meV_per_magnetic_atom": -50}, {"order": "spins opposed in 2/3 of the V–V pairs at 4.16 Å and 2/3 at 7.21 Å", "energy_meV_per_magnetic_atom": -44}, {"order": "spins opposed in none of the V–V pairs at 4.16 Å and half at 7.21 Å", "energy_meV_per_magnetic_atom": -0.4}, {"order": "parallel spins", "energy_meV_per_magnetic_atom": 0}]}, "ground_state": {"method": "r²SCAN", "program": "dft", "energy_above_hull_meV_per_atom": 36}, "notes_on_the_results": {"notes": ["By their coarse meshes of k-points, the list's energies can be several meV off.", "Spins are opposed in 2/3 of the V–V pairs at 4.17 Å. The spins form alternating (101) layers, 3.6 Å apart.", "This is the lowest state found from six collinear starts. The list's distances and energies, per V, are from rougher runs with fewer k-points, on the structure to which parallel spins first relaxed. With the two compared states relaxed and with the full k-points, this state lies 9.3 meV per V below parallel spins. The list leaves out further states, from −39 up.", "Parallel spins gain 41 meV per V by a distortion that changes the crystal's symmetry, to which an opposed order led, and the comparison allows for that.", "The list is from before parallel spins gained 41 meV per V, so its differences hold much of that gain, and aren't couplings of the spins."]}}